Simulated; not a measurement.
{"formula": "Zr5MnZn4", "space_group": "P4/mmm", "property": "altermagnetism and spin splitting", "method": {"name": "r²SCAN", "program": "dft", "known_error": "Its classing of a given order agreed with a second analysis for all 137 antiferromagnets in our tests, so it is as sure as the calculated order and structure."}, "notes": ["These values belong to the calculated collinear order, which may well not be the real one, and another order would have others.", "The remaining notes are on the crystal's structure and ground state.", "r²SCAN can give a metal moments that are too large, or that the real one lacks, and can choose the wrong order."], "caution": "The crystal's structure or ground state is in some doubt; see the notes after the results.", "structure": {"cell": {"a": 3.316, "c": 16.786}, "sites": [["Zr", "1a", 0, 0, 0], ["Zr", "2g", 0, 0, 0.1988], ["Zr", "2g", 0, 0, 0.3993], ["Mn", "1d", 0.5, 0.5, 0.5], ["Zn", "2h", 0.5, 0.5, 0.0991], ["Zn", "2h", 0.5, 0.5, 0.2978]], "relaxed_in": "r²SCAN", "starting_structure": "a calculated one from the Alexandria database"}, "values": {"is_altermagnet": false, "largest_spin_moment_within_a_sphere_μB": 3.4}, "ground_state": {"method": "r²SCAN", "program": "dft", "energy_above_hull_meV_per_atom": 31, "magnetic_order": "antiferromagnetic", "kind_of_order_is_decided_in_this_method": false}, "notes_on_the_results": {"notes": ["In the calculated order, spins are parallel out to 16.58 Å, and opposed in half of the Mn–Mn pairs at 16.79 Å and in none at 16.91 Å. The real crystal's pattern can be another.", "It isn't an altermagnet, since a translation takes one spin's atoms to the other's, which makes the two spins' bands the same at every k-point. None of the orders that were searched is one.", "The remaining notes are on the crystal's structure and ground state.", "The magnetic order is undecided, since the lowest states are too close to rank with confidence."]}}